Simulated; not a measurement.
{"what": "The passage of one Au atom through monolayer 1H-MoTe₂ with one Te vacancy in the upper face.", "series": ["Metals through monolayer 1H-MoTe₂ with one Te vacancy in the upper face (the metal changes)", "Au through openings in monolayer 1H-MoTe₂ (the opening changes)", "Au through sheets with one chalcogen vacancy in the upper face (the sheet changes)"], "method": "Plane-wave PAW DFT in our DFT code, with a smooth cutoff about 450 eV, Gaussian smearing of 0.01 eV, a dipole correction and a search for lower electronic states at each minimum and top. Structures, and every value that names no other method, are from r²SCAN+rVV10 on Γ alone, at its own lattice constant. The values of HSE06+rVV10, rev-vdW-DF2, RPBE are single points at those structures, and not their own minima or saddles. HSE06's rVV10 has our DFT code's own fitted damping. RPBE has no dispersion. VASP 6.6.1 repeated r²SCAN+rVV10's single points with its own PAW datasets, at 600 eV. Each value under energies includes the change that r²SCAN+rVV10 gave on a Γ-centred 3×3 k-mesh. The periodic cell is neutral, with one guest, and the sheet free-standing, with no substrate, metal film or field. Energies are static, with no zero-point or thermal terms, and with collinear spin and no spin–orbit coupling.", "search": "The learned potential PET-MAD-S 1.6 proposed the structures: it dropped the atom on up to ten spots of each face (or of one, where they're alike) and put it at 16 random places in the sheet, all within 2.6 Å of the defect's middle, and relaxed 14 ways through, of which 3 had their minima relaxed in DFT. The minima and tops given here were then relaxed in r²SCAN+rVV10, with every atom free and the cell fixed, the tops by a climbing elastic band. The atom was also dropped into the widest channel in r²SCAN+rVV10 itself. The path is the lowest over all those hops, which may be joined through copies by symmetry. Hops that looked far lower than the highest weren't climbed. No path was tried on which the atom stays behind in place of one of the sheet's, so a lower route may exist.", "lab_check": "The barriers are unchecked, as we found no measured one for a metal's passage through a known opening. Against related measurements, mostly on supported sheets or bulk crystals, r²SCAN+rVV10 missed two of our marks. Taking a top under the free atom's energy plus 0.3 eV as passable, it gave 4 of 5 reported outcomes (3 of them inferred with DFT's help), but not the only one that was blocked, Au at bilayer silica. For K on graphene it gave a binding 46% (0.46 eV) stronger, and a height just over 7% lower, than those on graphite, against marks of 25% and 7%. It met our marks on 6 bond lengths in graphene's holes (1.2% off on average; 4 are EXAFS fits of N-doped carbon powders) and on adatoms' sites and magnetism (5 of 6 right, but not Co's site).", "known_errors": "The search can miss a lower path or minimum. A second one, with other random starts and twice the effort, moved 5 of 58 random cases' barriers by over 0.1 eV: one down by 0.4 eV (53%), and four up by 8 to 14%. Another learned potential led DFT to a barrier over 0.1 eV lower in 2 of 27 (by 4 to 5%), and to such a deeper minimum in 1 of 28 (by 7% of its binding). Cells about twice as large moved 10 barriers by 0.05 eV on average (1.5% of their mean, but 45% of the smallest), and their binding energies by up to 7%, though the cases that depend most on the k-mesh weren't among them. In 4 cases VASP, on the same structures, differed by up to 0.02 eV in the barrier (at most 8%) and up to 0.13 eV in the binding energy (29% of that one).", "definitions": "A minimum counts if the guest has pulled none of the sheet's atoms from its place and lies within 3.4 Å of the defect's axis, or else only where no other was found. A landing is the lowest such one that an atom dropped from that side relaxed into, which can lie within the sheet, or at which the proposed paths stopped at over 2.3 Å from the middle on that side, if the way from there has the same top. A barrier is the path's top over that landing, so it leaves out the energy to get away again afterwards. The binding energy is the free atom's and the empty sheet's, less that of the deepest minimum that counts, which needn't lie on the path. A height is over the sheet's middle plane, as that lies about the atom. The solid metal is fcc Au.", "empty_sheet": {"cell": "Mo21Te41", "unstrained_lattice_constant_A": 3.54, "faces_are_alike": false, "widest_straight_channel_radius_to_the_nuclei_A": 1.93, "cell_moment_muB": {"r²SCAN+rVV10": 0.0, "HSE06+rVV10": 0.0, "rev-vdW-DF2": 0.0, "RPBE": 0.0, "r²SCAN+rVV10 in VASP": 0.0}, "highest_filled_and_lowest_empty_level_from_the_upper_vacuum_eV": {"r²SCAN+rVV10": [-5.1, -4.12], "HSE06+rVV10": [-5.35, -3.97]}, "about": "This is the lowest form that was found from starts near the plain cut. One whose atoms have hopped to other sites could be lower.", "largest_move_as_the_opening_relaxed_A": 0.22}, "free_atom_moment_muB": {"r²SCAN+rVV10": 1.0, "HSE06+rVV10": 1.0, "rev-vdW-DF2": 1.0, "RPBE": 1.0, "r²SCAN+rVV10 in VASP": 1.0}, "outcome": "On the way from below the atom meets a trap, out of which it has to climb about 3.3 eV in r²SCAN+rVV10, more than the barrier from that side.", "energies": {"barrier_from_above_eV": {"r²SCAN+rVV10": 3.4, "HSE06+rVV10": 2.84, "rev-vdW-DF2": 3.74, "RPBE": 3.66, "r²SCAN+rVV10 in VASP": 3.43}, "barrier_from_below_eV": {"r²SCAN+rVV10": 0.86, "HSE06+rVV10": 0.1, "rev-vdW-DF2": 1.48, "RPBE": 1.79, "r²SCAN+rVV10 in VASP": 0.92}, "binding_energy_eV": {"r²SCAN+rVV10": 3.94, "HSE06+rVV10": 3.98, "rev-vdW-DF2": 3.54, "RPBE": 2.53, "r²SCAN+rVV10 in VASP": 3.89}, "top_over_the_free_atom_eV": {"r²SCAN+rVV10": -0.54, "HSE06+rVV10": -1.15, "rev-vdW-DF2": 0.2, "RPBE": 1.13, "r²SCAN+rVV10 in VASP": -0.46}, "deepest_minimum_over_the_solid_metal_eV": {"r²SCAN+rVV10": -0.12}, "top_over_the_solid_metal_eV": {"r²SCAN+rVV10": 3.28}, "deepest_minimum_over_an_adatom_on_the_perfect_sheet_eV": {"r²SCAN+rVV10": -2.55, "HSE06+rVV10": -2.73, "rev-vdW-DF2": -2.27, "RPBE": -1.89}, "top_over_an_adatom_on_the_perfect_sheet_eV": {"r²SCAN+rVV10": 0.86, "HSE06+rVV10": 0.1, "rev-vdW-DF2": 1.46, "RPBE": 1.77}}, "agreement": {"barrier_from_above": "The 4 functionals span 0.90 eV (26% of r²SCAN+rVV10's value), and agree on the sign.", "binding_energy": "The 4 functionals span 1.45 eV (37% of r²SCAN+rVV10's value), and agree on the sign.", "top_over_the_free_atom": "The 4 functionals span 2.28 eV (422% of r²SCAN+rVV10's value), and differ in sign."}, "rates": {"about": "log₁₀ of the passages a second of an atom at the upper landing, by Arrhenius's law with an assumed, and not calculated, attempt frequency of 10¹³ per second. It leaves out getting away on the far side, and the atom's leaving by easier ways.", "at_100_C": {"r²SCAN+rVV10": -32.9, "HSE06+rVV10": -25.4, "rev-vdW-DF2": -37.5, "RPBE": -36.4, "spread_in_decades": 12.2}, "at_400_C": {"r²SCAN+rVV10": -12.5, "HSE06+rVV10": -8.3, "rev-vdW-DF2": -15.0, "RPBE": -14.4, "spread_in_decades": 6.7}}, "landing_from_above": {"height_A": 1.68, "nearest_neighbours_A": {"Mo": [2.71, 2.72, 2.72]}, "guest_hirshfeld_moment_muB": 0.09, "guest_bader_charge_e": -0.44, "largest_move_of_a_sheet_atom_A": 0.27, "cell_moment_muB": {"r²SCAN+rVV10": 1.0, "HSE06+rVV10": 1.0, "rev-vdW-DF2": 1.0, "RPBE": 1.0, "r²SCAN+rVV10 in VASP": 1.0}, "highest_filled_and_lowest_empty_level_from_the_upper_vacuum_eV": {"r²SCAN+rVV10": [-4.63, -4.25], "HSE06+rVV10": [-5.01, -4.14]}}, "landing_from_below": {"height_A": -3.81, "nearest_neighbours_A": {"Te": [2.85, 2.85, 2.91]}, "guest_hirshfeld_moment_muB": 0.36, "guest_bader_charge_e": -0.24, "largest_move_of_a_sheet_atom_A": 0.03, "cell_moment_muB": {"r²SCAN+rVV10": 1.0, "HSE06+rVV10": 1.0, "rev-vdW-DF2": 1.0, "RPBE": 1.0, "r²SCAN+rVV10 in VASP": 1.0}, "highest_filled_and_lowest_empty_level_from_the_upper_vacuum_eV": {"r²SCAN+rVV10": [-4.71, -4.32], "HSE06+rVV10": [-4.85, -4.17]}}, "top_of_the_path": {"height_A": -2.17, "nearest_neighbours_A": {"Te": [2.53, 2.63, 2.63], "Mo": [2.64]}, "guest_hirshfeld_moment_muB": 0.01, "guest_bader_charge_e": -0.4, "sheet_bonds_opened": ["Mo–Te from 2.68 to 4.23 Å"], "sheet_bonds_made": ["Mo–Mo from 3.66 to 2.61 Å", "Mo–Mo from 3.66 to 2.61 Å", "Mo–Te from 4.66 to 2.96 Å", "Mo–Te from 4.59 to 2.80 Å"], "largest_move_of_a_sheet_atom_A": 1.82, "cell_moment_muB": {"r²SCAN+rVV10": 1.0, "HSE06+rVV10": 1.0, "rev-vdW-DF2": 1.0, "RPBE": 1.0, "r²SCAN+rVV10 in VASP": 1.0}, "highest_filled_and_lowest_empty_level_from_the_upper_vacuum_eV": {"r²SCAN+rVV10": [-4.61, -4.3], "HSE06+rVV10": [-4.9, -4.23]}, "energy_of_bending_the_sheet_alone_eV": 2.51}, "path": {"about": "From above to below, in r²SCAN+rVV10, without the finer mesh. Energies count from the landing from above, and the images' include the smearing's entropy.", "steps": [{"minimum_eV": 0.0, "height_A": 1.68, "nearest_neighbours_A": {"Mo": [2.71, 2.72, 2.72]}}, {"hop": "climbed", "top_eV": 3.27, "images_height_A": [1.68, 0.93, -0.6, -2.17, -1.48, -1.35, -2.06, -4.1, -3.81], "images_eV": [0.0, 1.17, 2.17, 3.27, 2.18, 1.19, 1.93, 2.54, 2.5], "images_cell_moment_muB": [1.0, 1.0, 1.0, 1.0, 1.0, 1.0, 1.0, 1.0, 1.0], "its_dips_relaxed": [{"minimum_eV": 0.0, "height_A": -1.69, "nearest_neighbours_A": {"Mo": [2.71, 2.72, 2.72]}}]}, {"minimum_eV": 2.5, "height_A": -3.81, "nearest_neighbours_A": {"Te": [2.85, 2.85, 2.91]}}], "crosses_this_far_from_the_axis_A": 1.2, "higher_paths_tops_eV": [3.57, 3.93]}, "structures": {"about": "Cartesian positions in Å, from r²SCAN+rVV10, of the guest and of 24 of the sheet's atoms about its way.", "cell": [[15.928, 3.065, 0.0], [-10.619, 12.261, 0.0], [0.0, 0.0, 18.0]], "empty": ["Mo -1.62 0.94 -0.09", "Te 0.00 0.00 -2.02", "Te -1.71 2.95 1.76", "Te -1.78 3.03 -1.82", "Mo 3.49 -2.02 -0.03", "Mo 1.62 0.93 -0.09", "Te 3.41 0.00 1.76", "Te 3.51 0.03 -1.82", "Mo 0.00 4.03 -0.03", "Te 1.71 2.94 1.76", "Te 1.78 3.02 -1.81", "Te 0.00 6.08 1.79", "Mo 5.28 1.02 0.01", "Mo 3.53 4.06 0.02", "Te 5.30 3.05 1.82", "Te 5.32 3.07 -1.76", "Mo -3.49 -2.02 -0.03", "Te -1.70 -2.95 1.76", "Te -1.73 -3.06 -1.82", "Te -3.40 0.01 1.76", "Te -3.51 0.03 -1.81", "Mo -0.01 -1.87 -0.09", "Te 1.69 -2.94 1.76", "Te 1.72 -3.06 -1.81"], "landing_from_above": ["Au 0.05 -0.03 1.66", "Mo -1.77 1.03 -0.04", "Te 0.02 -0.01 -1.79", "Te -1.73 3.02 1.81", "Te -1.78 3.05 -1.83", "Mo 3.50 -2.03 0.00", "Mo 1.82 1.12 -0.07", "Te 3.49 0.02 1.78", "Te 3.55 0.00 -1.83", "Mo 0.01 4.02 -0.01", "Te 1.75 3.05 1.82", "Te 1.79 3.10 -1.87", "Te 0.00 6.10 1.77", "Mo 5.30 0.99 0.01", "Mo 3.49 4.11 0.00", "Te 5.29 3.07 1.78", "Te 5.31 3.07 -1.76", "Mo -3.47 -2.01 -0.01", "Te -1.77 -3.04 1.82", "Te -1.79 -3.09 -1.87", "Te -3.48 -0.01 1.80", "Te -3.53 0.02 -1.83", "Mo -0.07 -2.13 -0.07", "Te 1.73 -3.02 1.78", "Te 1.77 -3.08 -1.83"], "landing_from_below": ["Au 0.00 2.22 -3.89", "Mo -1.61 0.95 -0.12", "Te 0.00 -0.02 -2.04", "Te -1.70 2.95 1.74", "Te -1.80 3.04 -1.83", "Mo 3.49 -2.01 -0.03", "Mo 1.62 0.94 -0.13", "Te 3.39 0.01 1.75", "Te 3.52 0.03 -1.83", "Mo 0.00 4.03 -0.06", "Te 1.70 2.94 1.74", "Te 1.80 3.03 -1.83", "Te 0.00 6.07 1.78", "Mo 5.28 1.02 0.01", "Mo 3.55 4.07 0.04", "Te 5.31 3.04 1.83", "Te 5.33 3.07 -1.76", "Mo -3.49 -2.02 -0.04", "Te -1.71 -2.96 1.77", "Te -1.73 -3.07 -1.81", "Te -3.38 0.01 1.75", "Te -3.51 0.03 -1.83", "Mo -0.01 -1.89 -0.08", "Te 1.69 -2.95 1.77", "Te 1.72 -3.07 -1.80"], "top_of_the_path": ["Au 1.69 1.01 -2.29", "Mo -2.18 1.07 -0.09", "Te -0.33 -0.22 -1.41", "Te -1.70 2.97 1.77", "Te -1.79 3.08 -1.87", "Mo 3.62 -2.23 -0.06", "Mo 3.17 1.87 -0.28", "Te 3.44 -0.07 1.57", "Te 3.93 -0.34 -2.02", "Mo -0.10 4.29 -0.07", "Te 1.67 3.09 1.59", "Te 1.68 3.63 -2.04", "Te -0.01 6.19 1.83", "Mo 5.54 0.78 -0.05", "Mo 3.45 4.45 -0.06", "Te 5.13 2.99 1.64", "Te 5.22 3.03 -1.78", "Mo -3.46 -1.99 0.03", "Te -1.79 -3.05 1.90", "Te -1.92 -3.16 -1.94", "Te -3.58 -0.03 1.90", "Te -3.76 -0.06 -1.90", "Mo -0.09 -2.53 -0.09", "Te 1.80 -3.02 1.81", "Te 1.83 -3.16 -1.90"]}, "run_times": ["relaxation with r²SCAN+rVV10 in our DFT code (3 atoms): 9 s on 8 vCPUs (AMD EPYC).", "starting structures, relaxed by the learned potential PET-MAD-S 1.6 (62 atoms): 33 s on 4 vCPUs (AMD EPYC).", "r²SCAN+rVV10 relaxations in our DFT code, with searches for lower electronic states, 25 runs (62 to 63 atoms): 121 to 601 s each on 16 vCPUs (AMD EPYC, Intel Xeon).", "a search for resting places and paths, by the learned potential PET-MAD-S 1.6 (63 atoms): 673 s on 8 vCPUs (Intel Xeon).", "r²SCAN+rVV10 climbing elastic band in our DFT code, with a search for lower electronic states at its top, 3 runs (63 atoms): 2,550 to 6,012 s each on 16 vCPUs (Intel Xeon).", "single points in our DFT code, with searches for lower electronic states, by r²SCAN+rVV10, rev-vdW-DF2, RPBE, 5 runs (1 to 63 atoms): 32 to 1,353 s each on 16 vCPUs (AMD EPYC, Intel Xeon).", "HSE06+rVV10 single point in our DFT code, started from r²SCAN+rVV10's, with searches for lower electronic states, 5 runs (1 to 63 atoms): 14 to 65 s each on one H200.", "single points in our DFT code, with searches for lower electronic states, by r²SCAN+rVV10 (62 atoms): 531 s on 16 vCPUs (AMD EPYC).", "r²SCAN+rVV10 relaxation of the solid metal in our DFT code (1 atoms): 7 s on 8 vCPUs (AMD EPYC)."]}